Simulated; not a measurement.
{"formula": "Sr2GaTaO6", "space_group": "Fm-3m", "property": "Bader charges", "method": {"name": "r²SCAN, with Bader's analysis of the density", "program": "our DFT code", "known_error": "In our tests on over 100 crystals, our DFT code's and VASP's mean charges of an element differed by 0.01 e in the median, and by about 0.3 e at most, in perchlorates, where our DFT code's match a calculation with all the electrons."}, "notes": ["A Bader charge is not an oxidation state: in a salt it's usually smaller, and in an alloy it also counts how the atoms share the space.", "Our own script averages the atoms' charges, and gives any maximum of the density on a bond between two like atoms of a non-metal or metalloid to those atoms.", "The values leave out spin–orbit coupling.", "The remaining notes are on the crystal's structure and ground state.", "A measured crystal that otherwise matches it is reported with a distortion to a lower symmetry, which the calculated one lacks.", "In a wide-gap oxide of Ti, V, Nb, Ta, Mo or W, the gap in r²SCAN is typically 0 to 15% below the measured edge of absorption, by our tests.", "With spin–orbit coupling a gap in r²SCAN is usually too narrow, so it needn't be nearer the real one than the gap without."], "structure": {"cell": {"a": 7.892}, "sites": [["Sr", "8c", 0.25, 0.25, 0.25], ["Ga", "4a", 0, 0, 0], ["Ta", "4b", 0.5, 0.5, 0.5], ["O", "24e", 0.2498, 0, 0]], "relaxed_in": "r²SCAN", "starting_structure": "a calculated one from the Open Quantum Materials Database"}, "values": {"mean_charges_e": {"Sr": 1.64, "Ga": 2.05, "Ta": 2.98, "O": -1.38}, "mean_basin_volumes_Å3": {"Sr": 15.8, "Ga": 6.7, "Ta": 8.6, "O": 12.7}}, "ground_state": {"method": "r²SCAN", "program": "our DFT code", "energy_above_hull_meV_per_atom": 0, "magnetic_order": "none"}, "run_times": {"this_property": ["Our DFT code, r²SCAN single point with Bader charges (10 atoms, 7×7×7 k-mesh): 9 s on 4 vCPUs (AMD EPYC)."]}}